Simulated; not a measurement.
{"material": "amorphous Ge₂₅Sb₂₀Te₅₅", "nominal_atomic_percent": {"Ge": 25.0, "Sb": 20.0, "Te": 55.0}, "how_its_cells_were_made": "A learned potential (a NEP) cooled 6 melts of about 100 atoms (starting temperature 1200 K) at 0.7 to 6.3 K/ps, under 0.3 GPa, and another, PET-MAD, annealed them. VASP, in r²SCAN+rVV10 without spin, then relaxed each glass's atoms and volume at 0 K. The melts were cooled under a load, which was chosen to bring six trial glasses near their measured densities. So fast a quench leaves more disorder than a real glass has, and the composition may really crystallise or unmix.", "cell": "Number 5 of 6. One cell's values scatter about the glass's.", "atoms_in_the_cell": {"Ge": 25, "Sb": 20, "Te": 55}, "structure": {"method": "A learned potential's quench, last relaxed in r²SCAN+rVV10 by our DFT code.", "cubic_cell_side_angstrom": 14.975, "positions_angstrom": {"Ge": [[7.98, 5.29, 9.57], [9.92, 5.07, 12.89], [0.19, 8.11, 11.96], [13.82, 11.7, 2.67], [4.79, 4.28, 11.81], [4.2, 6.4, 1.01], [12.03, 4.88, 1.61], [8.24, 6.47, 1.42], [11.69, 6.75, 4.91], [13.27, 8.43, 0.14], [5.37, 5.51, 13.91], [4.16, 0.67, 10.55], [14.28, 11.87, 6.82], [3.18, 13.88, 8.99], [11.08, 2.8, 4.94], [10.0, 10.85, 10.42], [8.3, 9.34, 9.16], [11.68, 12.01, 14.45], [14.41, 4.61, 4.53], [13.28, 2.53, 12.42], [3.17, 0.87, 7.25], [10.48, 4.95, 8.87], [1.65, 4.61, 13.9], [4.92, 7.08, 4.73], [4.33, 8.92, 0.82]], "Sb": [[7.97, 12.24, 13.25], [0.91, 11.24, 14.35], [5.7, 5.32, 8.09], [10.73, 9.35, 5.63], [8.85, 1.18, 8.22], [2.13, 4.21, 4.76], [7.21, 2.07, 4.31], [6.9, 10.51, 4.92], [12.02, 14.16, 9.62], [1.73, 0.18, 0.7], [5.53, 12.54, 8.64], [1.14, 10.63, 3.67], [14.14, 1.48, 6.64], [0.42, 14.85, 4.45], [2.68, 9.71, 9.8], [9.96, 0.74, 12.64], [9.42, 13.59, 4.65], [4.54, 13.0, 13.43], [5.05, 13.59, 3.41], [5.86, 7.86, 12.62]], "Te": [[14.37, 6.02, 13.29], [8.71, 8.61, 3.79], [1.29, 12.18, 9.8], [1.95, 14.18, 12.98], [13.57, 10.11, 12.85], [12.64, 14.7, 12.47], [12.4, 11.32, 9.45], [14.0, 13.34, 0.65], [14.55, 9.41, 5.76], [14.96, 2.61, 14.6], [6.89, 7.29, 6.49], [8.82, 13.23, 10.73], [11.75, 10.32, 1.73], [11.17, 2.86, 14.17], [7.45, 12.1, 2.58], [0.18, 8.15, 9.4], [2.69, 6.63, 6.06], [0.91, 8.99, 1.16], [8.33, 7.38, 11.26], [7.21, 3.36, 11.19], [10.97, 0.07, 6.72], [10.36, 7.95, 8.07], [8.44, 3.47, 6.56], [3.34, 1.08, 4.61], [10.07, 5.04, 3.57], [10.76, 2.38, 9.98], [5.71, 5.36, 2.93], [14.61, 0.23, 9.16], [11.72, 5.99, 10.99], [2.52, 9.06, 12.75], [7.01, 8.73, 0.2], [9.56, 13.88, 0.02], [4.41, 9.33, 3.45], [9.62, 1.31, 3.05], [4.35, 10.52, 7.22], [6.03, 0.18, 12.41], [12.86, 13.1, 4.66], [1.89, 5.31, 1.54], [2.84, 2.56, 11.79], [7.41, 4.27, 14.92], [2.97, 12.56, 1.58], [6.05, 0.4, 1.45], [9.88, 10.12, 13.04], [5.29, 1.8, 8.47], [1.75, 12.78, 5.85], [3.88, 2.09, 1.23], [13.39, 2.52, 3.31], [7.02, 14.63, 5.81], [10.69, 6.76, 14.95], [1.46, 3.01, 7.45], [8.91, 11.56, 6.83], [12.93, 5.13, 6.65], [4.17, 6.35, 10.27], [13.66, 6.72, 3.06], [5.16, 11.22, 11.2]]}}, "density": {"method": "The volume that VASP's r²SCAN+rVV10 gave after the learned potential's quench.", "known_error": "It was about 4% under the measured density in 32 chalcogenide glasses and films.", "g_per_cm3": 5.57}, "thermal_conductivity": {"method": "Calculated by the harmonic theory of Allen and Feldman, in r²SCAN+rVV10 without spin, by our plane-wave PAW DFT code. That relaxed the cell's atoms again at its volume, to 0.003 eV/Å, and found its force constants by perturbation theory, at 300 eV and Γ. They were interpolated to 4×4×4 wavevectors. The long-ranged forces of the Born charges are left out in this cell, and the levels there are smeared by 0.05 eV. A mode's diffusivity sums its couplings to the others by the heat flux, and we gave that sum's delta function a Gaussian's standard deviation of 0.29 meV, which is four spacings of the lower half of the modes. The modes have Bose–Einstein statistics, and the structure is frozen at every temperature. Anharmonicity, the long free paths of sound waves, any electrons' heat and a film's interfaces are left out.", "known_error": "It usually reads low, and it failed its check on changes. For about 35 chalcogenide glasses and films at room temperature, it gave a median of about 0.75 of the measured value, and 0.6 to 1.15 for eight in ten. Most bulk selenides read about 0.7, as did Ge₂Sb₂Te₅, the best-measured film, while one laboratory's films and two Te-rich glasses mostly read high. It followed the changes among bulk Ge–Ga–Se glasses, but among like tellurides it did worse than assuming none. Other temperatures are unchecked, and many such glasses soften or crystallise below 600 K.", "at_300_k_w_per_m_k": 0.145, "along_x_y_and_z_at_300_k_w_per_m_k": [0.146, 0.145, 0.146], "by_temperature_w_per_m_k": {"100 K": 0.136, "150 K": 0.142, "200 K": 0.144, "250 K": 0.145, "300 K": 0.145, "400 K": 0.146, "500 K": 0.146, "600 K": 0.146}, "notes_on_the_results": {"cautions": ["Its response to a field was very uneven, or off by over 10% by the program's estimate, so it was run again without the field."]}}, "notes_on_the_results": {"remarks": ["4 of the 6 melts showed Bragg peaks at first, and ended amorphous only when cooled again, faster."]}, "run_times": ["r²SCAN+rVV10 relaxation, perturbation theory with a field and Allen–Feldman sums in our DFT code (100 atoms): 2,983 s on 16 vCPUs (AMD EPYC).", "r²SCAN+rVV10 relaxation, perturbation theory and Allen–Feldman sums in our DFT code (100 atoms): 2,677 s on 16 vCPUs (AMD EPYC)."]}